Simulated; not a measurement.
{"formula": "MgBe2S3", "space_group": "Cc", "property": "point defect", "of": {"defect": "Mg vacancy"}, "method": {"name": "r²SCAN supercell at one k-point, searched from several starting structures in PBEsol, corrected for its size, and set against HSE06's band edges", "program": "VASP 6.6.1, with our DFT code for the band edges and the permittivity, and pydefect 0.10.1 for the correction", "known_error": "This sort of defect wasn't checked systematically, but donors' levels deeper than 0.1 eV were 0.4 eV from measured ones on average, and anion vacancies' 0.6 eV, and localised holes were up to 0.8 eV too deep; formation energies were 0.5 eV off for Schottky and Frenkel pairs, nearly all in halides, and a like calculation of neutral oxygen vacancies was 0.8 eV off."}, "notes": ["Charges from +4 to −2 were calculated, in a supercell of 48 atoms whose images lie 9.5 Å apart. There, at one mean-value k-point, away from Γ, VASP relaxed 40 defect structures with PBEsol, and then, with r²SCAN, the best at each charge that the defect held. A relaxation stops, often at its first step in the second functional, once it is predicted to gain under 4 meV more in the first or 8 meV in the second, and that gain is counted. One that runs out of steps may have up to 50 meV left. The size correction (after Kumagai and Oba) uses a static permittivity of 7.2 to 7.5 by axis.", "At a charge of 0 or above, the vacancy's holes can bond the anions around it in many ways. So further starting structures brought those anions together, or moved one towards the empty site. The most promising new structures, if any, were also relaxed in r²SCAN, and count where it finds them clearly lower. A still lower one isn't ruled out.", "The remaining notes are on the crystal's structure and ground state.", "The gap in r²SCAN is typically 20 to 30% too narrow, by our tests."], "caution": "Some of these results are doubtful; see the notes after them.", "structure": {"cell": {"a": 6.264, "b": 10.977, "c": 6.203, "beta": 108.31}, "sites": [["Mg", "4a", 0, 0.0883, 0], ["Be", "4a", 0.0028, 0.4168, 0.994], ["Be", "4a", 0.4956, 0.243, 0.9931], ["S", "4a", 0.3538, 0.3978, 0.0944], ["S", "4a", 0.3583, 0.2302, 0.627], ["S", "4a", 0.4072, 0.0803, 0.1303]], "relaxed_in": "r²SCAN", "starting_structure": "a calculated one from the Alexandria database"}, "values": {"host_band_gap_eV": 4.12, "stable_charges": [2, 0, -1, -2], "further_charges_may_be_stable": true, "transition_levels": [{"charges": "+2/0", "above_valence_band_eV": 0.81, "below_conduction_band_eV": 3.3}, {"charges": "0/-1", "above_valence_band_eV": null, "below_conduction_band_eV": null}, {"charges": "-1/-2", "above_valence_band_eV": 2.09, "below_conduction_band_eV": 2.02, "kind": "hole localised at the defect"}], "formation_energy_with_fermi_level_at_valence_band_top_eV": {"+2": 0.51, "0": 2.13, "-1": 3.3, "-2": 5.39}, "formation_energy_with_fermi_level_in_mid_gap_eV": 1.24, "growth_for_these_energies": {"favours_the_defect": "most", "chemical_potentials_from_elements_at_0_K_eV": {"Mg": -3.35}, "in_equilibrium_with": ["the phases into which the crystal would decompose, in its place", "elemental S", "solid MgS from the Materials Project"]}, "opposite_growth": {"chemical_potentials_from_elements_at_0_K_eV": {"Mg": -0.91}, "in_equilibrium_with": ["the phases into which the crystal would decompose, in its place", "elemental Be", "solid BeS from the Materials Project", "solid MgS from the Materials Project"], "adds_to_formation_energy_eV": 2.44}, "unpaired_electrons": {"+2": 0, "0": 0, "-1": 1, "-2": 0}, "capture_of_a_carrier": {"charge_before": -1, "captures": "electron", "zero_phonon_line_eV": 2.02, "relaxation_energy_eV": 0.46, "mean_phonon_energy_meV": 56, "huang_rhys_factor": 8.2, "classical_barrier_to_nonradiative_capture_eV": 1.35, "emission_peak_if_radiative_eV": 1.57, "emission_width_at_300_K_eV": 0.42}}, "ground_state": {"method": "r²SCAN", "program": "our DFT code", "energy_above_hull_meV_per_atom": 66, "magnetic_order": "none"}, "notes_on_the_results": {"notes": ["Aligned by the mean electrostatic potential, HSE06's valence-band top lies 0.44 eV below r²SCAN's, and its conduction-band bottom 0.06 eV above r²SCAN's, whose gap is 3.61 eV with the supercell's settings. Unless it is said below, a deep level stays put while those edges move, so its depth changes by that edge's shift.", "The level (+2/0) is where those two charges cross, but the charge +1 may be stable between them, since no state was found that holds its electron, but with a calculated band mass of 0.4 free-electron masses that would be bound too tightly for a hydrogen-like model. The charge of 0 may not be stable at all, since the state at a charge of +1 may lie lower. The level (0/−1) isn't settled, since if the localised hole comes out too deep, it comes out too near the valence band. The crossing (0/−2) doesn't depend on that, and lies 1.63 eV above the valence-band top. At the level (−1/−2) the hole is localised on a single S (one with 2 Be and 1 Mg neighbours). Its energy is taken from the orbital that it empties, in the distorted cell with that orbital filled, since r²SCAN would spread it out, and moves with the valence-band top from r²SCAN to HSE06.", "At a charge of −2, its 4 nearest S (at first 2.40 to 2.43 Å away) move about 0.05 Å inwards. At a charge of 0, one S atom nearby moves 1.0 Å, and then has 1 S at 2.15 Å and 2 Be at 2.25 Å, while one other S atom moves 0.7 Å. At a charge of +2, one S atom nearby moves 2.3 Å, into the empty site, and then has 2 S at 2.10 Å. At a charge of −1 the defect has the localised hole. 62% of its orbital is on one S, with 16% in all on two more S nearby. The first S's 2 bonds to Be, of 2.04 Å, lengthen by between 0.07 and 0.10 Å, and its bond to Mg, of 2.36 Å, lengthens by 0.09 Å.", "These energies put the crystal 66 meV per atom above its competing phases of other formulas, so it is taken as level with them, which narrows the chemical potentials' range or fixes them.", "At a charge of −1 the defect can capture an electron from the conduction-band bottom, which frees 2.02 eV. The atoms then move, by 1.3 amu^½ Å in mass-weighted distance, and give 0.46 eV to phonons, so the emission peaks at 1.57 eV. Of that relaxation, 0.17 eV is the correction for the cell's size, mostly for the ions' polarisation beyond it. The motion and its forces are only those within the cell. By the forces that set off that motion, the phonons' mean energy is 56 meV, and so the Huang–Rhys factor is 8.2. That makes the band 0.37 eV wide at half its height in the cold, and 0.42 eV at 300 K. The two states' parabolas cross 1.3 eV up, which is the classical barrier to capture without light. Any error in HSE06's gap passes into these energies. Stiff modes rule the phonons' mean energy, so the Huang–Rhys factor is a lower bound. In our tests in GaN, this method's emission peaks were 0.15 to 0.9 eV too low.", "These further numbers aren't settled. States at a charge of +3 and +1 aren't counted, since this method can't put a further, loosely held hole on the same footing as the trapped first one. If they are counted, then by r²SCAN's own states, at +4, +3, +2, +1, 0, −1 and −2, without the trapped one, (+3/+2) lies 0.04 eV above the valence-band top, and the metastable (+2/+1) lies 1.42 eV above the valence-band top. A carrier in a wide orbital is counted from its band edge there, and moves with it from r²SCAN to HSE06. The energy of so spread a hole depends on the cell. At its one k-point, the perfect crystal's highest filled level lies 0.09 eV below the valence-band top.", "These numbers aren't settled, and are only for information. Counted from the valence-band top, the runs put the level (0/−1) at 1.16 eV.", "With the Fermi level less than 1.42 eV below the conduction-band bottom its energy is below zero, so it would form until it had pushed the Fermi level back. No growth is in equilibrium with so unstable a crystal. Its own atoms' chemical potentials are on average 0.07 eV higher than those that are used, and one element's may be many times that, which would shift the formation energies, but not the levels.", "The size correction reaches 1.5 eV, so the energy at a charge of −2 is less sure. Only the nearest neighbours are listed, so longer bonds may be left out. HSE06 often makes so wide a gap too narrow, by a few tenths of an eV or, in the widest, by over 2 eV, so levels may lie further from one edge or both than is given, and one just inside the true gap may be missed. The edges' error also passes into the formation energies of charged states, and of those with a shallow or localised carrier."]}, "run_times": {"this_property": ["Our DFT code, r²SCAN single point (12 atoms, 60 k-points): 6 s on 4 vCPUs (AMD EPYC).", "Our DFT code, HSE06 single point with band energies (12 atoms, 3×3×3 k-mesh, bands at 2 k-points): 29 s on 16 vCPUs (AMD EPYC).", "Our DFT code, r²SCAN single point with band energies (12 atoms, 108 k-points, bands at 4 k-points): 7 s on 16 vCPUs (Intel Xeon).", "Our DFT code, r²SCAN DFPT Γ-point phonons, permittivity and Born charges with their ground state (12 atoms, 60 k-points, further k-points of its own for the field's response): 31 s on 16 vCPUs (Intel Xeon).", "pydefect, finite-size charge corrections, 43 runs: 2 to 3 s each on 4 vCPUs, summing to 88 s.", "Its runs, timed or not, include those on the perfect crystal, and any on an element, but not those behind its hull of competing phases."]}}